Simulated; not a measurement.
{"material": "amorphous Si₅₂B₄₈ oxynitride with 21% N", "family": "silicate glasses and oxynitrides", "design": {"base": "B", "second": "Si", "second_percent": 52, "third": null, "third_percent": 0, "fourth": null, "fourth_percent": 0, "nitrogen": 21}, "nominal_atomic_percent": {"B": 18.51, "N": 12.9, "O": 48.53, "Si": 20.06}, "method": "The learned potential PET-MAD-S 1.6 cooled 6 melts of about 101 atoms (starting temperature 4000 to 4400 K) at 110 to 120 K/ps, with its pressure corrected to DFT's, to 45% of their starting temperature, and then to 300 K in a few ps. r²SCAN+rVV10 then relaxed each glass's atoms and volume at 0 K. Springs kept the hot anions from pairing. So fast a quench leaves more disorder than a real glass has, and the composition may really crystallise or unmix. VASP then calculated the cells in r²SCAN+rVV10 at one k-point, without spin. A learned potential proposes how the ions follow a strain or a field, and directions in which it slides are pinned. That can leave one cell's modulus a fifth too high. The moduli are Voigt's averages, an upper bound. Neighbours are counted within 1.32 times the cation's usual distance to its three nearest anions, and their means are over the cations. The mean bond length averages each kind of bond's median. The formation energy is from the elements' crystals and molecules, with no correction. The electrons' responses are plain r²SCAN's. The spectrum is of independent electrons on a finer mesh, with the empty bands raised by HSE06's shift. Tauc's line is fitted where α is 30,000 to 200,000 per cm, and no gap is given where it ends well below the cells' lowest transitions. The index is at 633 nm, from ε∞ in a finite field, with that spectrum's dispersion.", "check_against_measurements": {"summary": "Against measurements on dense films and bulk glasses of oxides and oxynitrides, this method's mean error, and its root-mean-square error in a change, were: density 1% low and 5% (45 cases); Young's modulus 18% low and 21% (29 cases); index 1% high and 3% (34 cases); dielectric constant κ 3% low and 37% (76 cases); Tauc gap 13% low and 23% (31 cases, and 1 with no value). Over amorphous materials of all sorts, they were 1% high and 2% for 50 bond lengths, and 1% high and 13% for 53 coordination numbers. No formation energy or thermal conductivity was compared.", "properties": {"density": {"bar": "met", "least_change_taken_as_resolved": "12%"}, "Young's modulus": {"bar": "missed, with an error in a change of 21% (23% among films), against a bar of 11% and 64% for predicting no change", "least_change_taken_as_resolved": "26%"}, "refractive index": {"bar": "missed, with an error in a change of 4.1% among films, against a bar of 3.5% and 19% for predicting no change", "least_change_taken_as_resolved": "7%"}, "dielectric constant κ": {"bar": "missed, with an error in a change of 37% (45% among films), against a bar of 15% and 90% for predicting no change", "least_change_taken_as_resolved": "57%"}, "Tauc gap": {"bar": "missed, with an error in a change of 23%, against a bar of 9% and 39% for predicting no change", "least_change_taken_as_resolved": "26%"}, "mean bond length": {"bar": "missed, with an error in a change of 2.7% among films, against a bar of 2% and 22% for predicting no change", "least_change_taken_as_resolved": "4%"}, "mean coordination number": {"bar": "missed, with an error in a change of 13% (15% among films), against a bar of 10% and 69% for predicting no change", "least_change_taken_as_resolved": "17%"}}}, "caution": "Some of these results are doubtful; see the notes after them.", "density_g_per_cm3": {"mean": 2.098, "standard_error": 0.023, "cells": 6}, "youngs_modulus_gpa": {"mean": 57.35, "standard_error": 2.592, "cells": 6}, "refractive_index": {"mean": 1.542, "standard_error": 0.007, "cells": 4}, "static_dielectric_constant": {"mean": 4.044, "standard_error": 0.066, "cells": 4}, "tauc_gap_ev": {"mean": 5.959, "standard_error": 0.322, "cells": 4}, "mean_coordination": {"mean": 3.446, "standard_error": 0.008, "cells": 6}, "mean_bond_length_angstrom": {"mean": 1.546, "standard_error": 0.001, "cells": 6}, "formation_energy_ev_per_atom": {"mean": -2.315, "standard_error": 0.008, "cells": 6}, "neighbours": {"B": {"N": {"number": 1.089, "median_distance_angstrom": 1.447}, "O": {"number": 1.759, "median_distance_angstrom": 1.369}}, "N": {"B": {"number": 1.564, "median_distance_angstrom": 1.447}, "Si": {"number": 1.205, "median_distance_angstrom": 1.722}}, "O": {"B": {"number": 0.672, "median_distance_angstrom": 1.369}, "Si": {"number": 1.331, "median_distance_angstrom": 1.624}}, "Si": {"N": {"number": 0.777, "median_distance_angstrom": 1.722}, "O": {"number": 3.223, "median_distance_angstrom": 1.624}}}, "spectrum": {"note": "Near and below the gap it includes the defect states that so fast a quench leaves.", "photon_energy_ev": [5.0, 5.5, 6.0, 6.5, 7.0, 7.5, 8.0, 8.5, 9.0], "epsilon_2": [0.0, 0.001, 0.01, 0.109, 0.263, 0.499, 0.905, 1.115, 1.27]}, "notes_on_the_results": {"known_limit": "Over the 6 cells of amorphous Si₅₂B₄₈ oxynitride with 21% N, 17 of the 112 B atoms have only two neighbours. The learned potential's fast quench often leaves such atoms, so boron's coordination here, and the properties that depend on it, needn't be a real glass's.", "remarks": ["HSE06's highest filled and lowest empty levels at Γ, which may be a defect's, lie 5.83, 5.98, 5.15, 5.80 eV apart in the cells. It puts the six levels on each side of the gap 0.97 eV further apart, on average, than r²SCAN does.", "Tauc's line is fitted to the cells' mean r²SCAN spectrum of independent electrons, raised by that much, where α is 30,000 to 200,000 cm⁻¹. α first reaches 10,000 cm⁻¹ at 6.35 eV and 100,000 cm⁻¹ at 7.25 eV.", "The cells' own indices are 1.522, 1.555, 1.541, 1.551, and those cells' mean density is 2.103 g/cm³."]}, "run_times": ["melt and quench on the learned potential PET-MAD-S 1.6 (with VASP's single points, to correct its pressure), 6 runs (99 to 101 atoms): 6,004 to 6,254 s each on 4 vCPUs (AMD EPYC).", "r²SCAN+rVV10 relaxation in VASP, 6 runs (99 to 101 atoms): 400 to 600 s each on 16 vCPUs (AMD EPYC).", "r²SCAN response to a field in VASP, 4 runs (99 to 101 atoms): 588 to 1,836 s each on 16 vCPUs (AMD EPYC, Intel Xeon).", "r²SCAN response to a field in VASP (again, by damped steps, as the Born charges had missed their sum rule), 3 runs (101 atoms): 1,194 to 2,516 s each on 16 vCPUs (AMD EPYC).", "r²SCAN+rVV10 force constants in VASP, 4 runs (99 to 101 atoms): 458 to 644 s each on 16 vCPUs (AMD EPYC).", "r²SCAN+rVV10 elastic constants in VASP, 6 runs (99 to 101 atoms): 647 to 1,406 s each on 16 vCPUs (AMD EPYC, Intel Xeon).", "HSE06 levels in VASP, 4 runs (99 to 101 atoms): 114 to 175 s each on 16 vCPUs (AMD EPYC, Intel Xeon).", "r²SCAN optical spectrum in VASP, 4 runs (99 to 101 atoms): 310 to 719 s each on 16 vCPUs (AMD EPYC, Intel Xeon)."]}